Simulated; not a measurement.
{"formula": "NaAgMgF4", "space_group": "Imma", "property": "orbital make-up of the electronic states", "method": {"name": "r²SCAN, with Löwdin's projections of the states", "program": "our DFT code", "known_error": "In our tests on 61 crystals, our DFT code and VASP agreed within 0.05 eV on a centre and 1 point on a share nine times in ten, but another choice of orbitals often changes a share by 10 to 60% of itself, and typically moves a centre by 0.1 eV, or by 0.3 for an early metal's d and 0.7 for a metal's p."}, "notes": ["Our DFT code projects the states on free atoms' orbitals, made orthogonal by Löwdin's method, and our own script averages over energy, so counts and shares are approximate.", "A shell's centre is the mean energy of the middle 80% of its filled states, over all its element's atoms, and its marks are the means around their 10% and 90% points. Its count includes its share of the bonds, so a formally empty shell has one too.", "What a shell has below the lowest energy that is counted, as in the 2s bands of N, O and F, is left out, so its count can be short.", "Energies are from the valence-band top, and states are counted down to −12 eV. A shell may have gaps between its marks, so its centre is a mean and needn't be a level. Weight in a distant band can pull a mark far out, and the centre too.", "The shares of the highest filled and the lowest empty state are means over any states that are degenerate with them. Those within 0.3 eV can differ, since a flatter band nearby can outweigh that state.", "The remaining notes are on the crystal's structure and ground state.", "r²SCAN puts Cu's and Ag's filled d levels too high, so such a compound's gap is typically 1 to 2 eV too narrow, and can close."], "caution": "Some of these results are doubtful; see the notes after them.", "values": {"filled_shells": {"Ag 4d": {"electrons_per_atom": 9.9, "centre_eV": -0.7, "lower_mark_eV": -2.7, "upper_mark_eV": -0.2}, "F 2p": {"electrons_per_atom": 5.8, "centre_eV": -3.47, "lower_mark_eV": -4.7, "upper_mark_eV": -2.1}}, "shares_within_0.3_eV_of_the_valence_band_top_percent": {"Ag 4d": 81, "F 2p": 18, "the rest": 1}, "shares_within_0.3_eV_of_the_conduction_band_bottom_percent": {"F 2p": 5, "Ag 4d": 1, "the rest": 94}, "shares_of_the_highest_filled_state_percent": {"Ag 4d": 77, "F 2p": 22, "the rest": 1}, "shares_of_the_lowest_empty_state_percent": {"F 2p": 3, "Ag 4d": 1, "the rest": 96}}, "structure": {"cell": {"a": 6.159, "b": 6.611, "c": 9.471}, "sites": [["Na", "4a", 0, 0, 0], ["Ag", "4e", 0, 0.25, 0.6302], ["Mg", "4c", 0.25, 0.25, 0.25], ["F", "8h", 0, 0.0514, 0.2433], ["F", "8i", 0.2381, 0.25, 0.0439]], "relaxed_in": "r²SCAN", "starting_structure": "a calculated one from the Alexandria database"}, "ground_state": {"method": "r²SCAN", "program": "our DFT code", "energy_above_hull_meV_per_atom": 63, "magnetic_order": "none"}, "notes_on_the_results": {"notes": ["The rest of the states lies in shells that aren't named, such as most elements' outer s, or in no orbital, as between the atoms. At the conduction-band bottom it is so large that the named shells are a poor description. Most metals' empty p shells aren't projected on, so their neighbours' counts and shares take in part of that weight."]}, "run_times": {"this_property": ["Our DFT code, r²SCAN single point with density of states (14 atoms, 6×6×6 k-mesh, 12×12×12 k-mesh for the density of states): 39 s on 16 vCPUs (Intel Xeon)."]}}